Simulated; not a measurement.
{"formula": "BaNi2Ge", "space_group": "Pmmn", "property": "relaxed structure and formation energy", "method": {"name": "r²SCAN", "program": "dft", "known_error": "On alloys and other crystals with few anions or none in our tests, it missed measured formation enthalpies by 0.05 eV per atom and volumes by 1.5% on average."}, "notes": ["A learned potential took the relaxation's first steps, and DFT finished it. No distortion of lower symmetry was looked for, except any that an order of spins or orbitals brings, so the crystal may be unstable against one.", "The hull is built from a list of measured and predicted phases of these elements, in the same method. Most of those were relaxed by a learned potential and then loosely by DFT, which in a few left the potential's cell as it was.", "In our tests the cohesive energies of 22 transition metals missed by 0.4 eV per atom on average, and a compound carries its elements' errors in proportion.", "The states at the Fermi level are averaged over about 0.1 eV.", "The formation energy is relative to bcc Ba, ferromagnetic fcc Ni and diamond Ge."], "structure": {"origin_choice": 2, "cell": {"a": 4.125, "b": 6.624, "c": 5.993}, "sites": [["Ba", "2a", 0.25, 0.25, 0.1218], ["Ni", "4e", 0.25, 0.0649, 0.5927], ["Ge", "2b", 0.25, 0.75, 0.3938]], "relaxed_in": "r²SCAN", "before_relaxation": {"source": "a calculated one from the Open Quantum Materials Database", "space_group": "Pmmn", "origin_choice": 2, "cell": {"a": 4.157, "b": 6.717, "c": 6.023}, "sites": [["Ba", "2a", 0.25, 0.25, 0.1195], ["Ni", "4e", 0.25, 0.0642, 0.5949], ["Ge", "2b", 0.25, 0.75, 0.3944]]}}, "values": {"formation_energy_eV_per_atom": -0.392, "energy_above_hull_meV_per_atom": 19, "cohesive_energy_eV_per_atom": 4.2, "band_gap_eV": 0.0, "states_at_fermi_level_per_eV_per_atom": 0.48, "unenhanced_sommerfeld_coefficient_mJ_per_K2_per_mol_of_atoms": 1.12, "density_g_per_cm3": 6.64, "volume_Å3_per_atom": 20.47, "magnetic_order": "none", "dimensions_of_bonding": 3, "is_polar": false, "nearest_neighbours_Å": {"Ni–Ge": 2.4, "Ba–Ni": 3.08}, "neighbours": {"Ba": "8 Ni (2 at 3.08 and 6 at 3.40 Å) and 6 Ge (2 at 3.56, 2 at 3.69 and 2 at 3.72 Å)", "Ni": "3 Ge at 2.40 Å, 3 Ni (1 at 2.45 and 2 at 2.50 Å) and 4 Ba (1 at 3.08 and 3 at 3.40 Å)", "Ge": "6 Ni at 2.40 Å and 6 Ba (2 at 3.56, 2 at 3.69 and 2 at 3.72 Å)"}, "lowest_mixture_of_other_formulas": [{"formula": "BaNiGe", "space_group": "Pnma", "share_of_atoms": 0.75, "formation_energy_eV_per_atom": -0.548}, {"formula": "Ni", "share_of_atoms": 0.25}], "energy_above_that_mixture_meV_per_atom": 19}, "notes_on_the_results": {"notes": ["Another structure of this formula, one built by analogy with a form of SrNi₂Ge, in space group P6_3/mmc, lies 21 meV per atom above the crystal.", "The relaxed crystal is itself among the listed phases, one from Alexandria.", "No lower state came from starting with parallel or opposed spins."]}, "run_times": {"relaxation_and_ground_state": ["r²SCAN single point, 9 runs (8 atoms): from 8 s (192 k-points, light settings) to 83 s (192 k-points, spin-polarised, light settings) on 4 vCPUs (AMD EPYC), summing to 6.7 min.", "r²SCAN single point, 2 runs (16 atoms, 96 k-points, spin-polarised, light settings): 52 to 56 s each on 16 vCPUs (Intel Xeon).", "r²SCAN relaxation (8 atoms, 240 k-points, 5 steps): 57 s on 4 vCPUs (Intel Xeon 6975P-C).", "r²SCAN single point with band energies (8 atoms, 280 k-points, bands at 246 k-points): 32 s on 4 vCPUs (AMD EPYC).", "Together these used 62 vCPU-minutes."]}}